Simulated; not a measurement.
{"formula": "Na2Si3O7·H2O", "space_group": "P2_1/c", "property": "core-level shift in X-ray photoemission", "of": {"line": "Si 2p", "reference": "silicon, in space group 227"}, "method": {"name": "r²SCAN without spin–orbit coupling, with a core electron taken out of one atom in a supercell of 120 atoms, and the valence electrons relaxed (ΔSCF). Our own script subtracts the reference crystal's result", "program": "VASP 6.6.1, with our DFT code and pydefect 0.10.1 for a charged supercell's images", "known_error": "In our tests on 16 lines of oxides with a gap, 11 shifts were 0.4 to 1.5 eV above the measured ones, by 1.1 on average, and the others, which were Ti's and those of the narrow-gap Bi₂O₂Se, were up to 0.8 below them."}, "notes": ["The hole leaves the supercell charged. The screening part includes a correction of +0.77 eV for its periodic images, with the electrons' permittivity of 2.2 to 2.3 that our DFT code gives in r²SCAN.", "Where Si is bonded to oxygen or fluorine, as here, its line is less sure than usual. In our tests on oxides, a second code's shifts differed from VASP's by 0.3 to 0.5 eV.", "Counted from the valence band's top, as the known error's measurements of such crystals are too, a shift tells as much of that top as of the atom's charge. Counted from the Fermi level, as most spectra are, the line would lie higher by up to that top's real distance from the conduction band. The top is r²SCAN's, whose error differs between kinds of state, so a small shift between two crystals with unlike tops may be the functional's.", "The reference is counted from its valence band's top, so the shift is higher than it would be from its Fermi level, by up to its gap. The reference's hole is corrected for its periodic images, and that is subtracted with it.", "The sites of Si are numbered as the structure lists them, and a value without a site is the mean over its atoms.", "A positive shift is a higher binding energy than the reference's. The initial-state part is from the level's depth in the ground state, and the screening part is positive where the hole is screened less well than in the reference. Satellites, vibrations and surfaces are left out.", "The level's depth is from the crystal's own cell, and the screening part from two runs of the supercell with the same settings, with the hole and without. There the hole's atom is a species of its own, and the others may have softer PAW files.", "The reference was calculated at its measured structure.", "The remaining notes are on the crystal's structure and ground state.", "The gap in r²SCAN is typically 20 to 30% too narrow, by our tests."], "values": {"binding_energy_from_the_valence_band_top_eV": 100.15, "binding_energy_shift_eV": 1.36, "initial_state_part_eV": -1.36, "screening_part_eV": 2.72, "binding_energy_from_the_valence_band_top_by_site_eV": {"Si1": 100.61, "Si2": 99.91, "Si3": 99.93}, "binding_energy_shift_by_site_eV": {"Si1": 1.82, "Si2": 1.12, "Si3": 1.14}, "initial_state_part_by_site_eV": {"Si1": -0.9, "Si2": -1.6, "Si3": -1.57}, "screening_part_by_site_eV": {"Si1": 2.73, "Si2": 2.73, "Si3": 2.71}, "counted_from": "the valence band's top", "reference_counted_from": "the valence band's top"}, "structure": {"cell": {"a": 7.302, "b": 12.73, "c": 9.066, "beta": 119.16}, "sites": [["Na", "4e", 0.1471, 0.1684, 0.4946], ["Na", "4e", 0.2955, 0.5777, 0.9643], ["H", "4e", 0.1951, 0.0935, 0.8221], ["H", "4e", 0.1526, 0.0004, 0.6996], ["Si", "4e", 0.2211, 0.6305, 0.5635], ["Si", "4e", 0.2555, 0.1028, 0.179], ["Si", "4e", 0.3571, 0.696, 0.3103], ["O", "4e", 0.0232, 0.1565, 0.0625], ["O", "4e", 0.1138, 0.0756, 0.7044], ["O", "4e", 0.2054, 0.6172, 0.1699], ["O", "4e", 0.2599, 0.5056, 0.5814], ["O", "4e", 0.2912, 0.6805, 0.7489], ["O", "4e", 0.3217, 0.0869, 0.3701], ["O", "4e", 0.3581, 0.6878, 0.4909], ["O", "4e", 0.3959, 0.1874, 0.1392]], "relaxed_in": "r²SCAN", "starting_structure": "a measured one from the Crystallography Open Database"}, "ground_state": {"method": "r²SCAN", "program": "our DFT code", "energy_above_hull_meV_per_atom": 5, "magnetic_order": "none"}, "run_times": {"this_property": ["Our DFT code, r²SCAN DFPT permittivity and Born charges with their ground state (60 atoms, 12 k-points, further k-points of its own for the field's response): 45 s on 16 vCPUs (AMD EPYC).", "pydefect, image-charge correction, 2 runs: 2 s each on 4 vCPUs (AMD EPYC).", "Our DFT code, r²SCAN DFPT permittivity and Born charges with their ground state (2 atoms, 9×9×9 k-mesh, further k-points of its own for the field's response): 3 s on 4 vCPUs (AMD EPYC).", "Its runs, timed or not, include those on its reference."]}}